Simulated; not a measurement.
{"formula": "Ag2In", "space_group": "Cmcm", "property": "relaxed structure and formation energy", "method": {"name": "r²SCAN", "program": "dft", "known_error": "On alloys and other crystals with few anions or none in our tests, it missed measured formation enthalpies by 0.05 eV per atom and volumes by 1.5% on average. Its competing phases and elements may have used any of our builds. Put on one zero, their energies agreed within 0.13 meV per atom in nine of ten, but about one magnetic run in fifty ended in another state."}, "notes": ["A learned potential took the relaxation's first steps, and DFT finished it. No distortion of lower symmetry was looked for, except any that an order of spins or orbitals brings, so the crystal may be unstable against one.", "The hull is built from a list of measured and predicted phases of these elements, in the same method. Most of those were relaxed by a learned potential and then loosely by DFT, which in a few left the potential's cell as it was.", "In our tests the cohesive energies of 22 transition metals missed by 0.4 eV per atom on average, and a compound carries its elements' errors in proportion.", "The states at the Fermi level are averaged over about 0.1 eV.", "The formation energy is relative to fcc Ag and tetragonal In."], "caution": "Some of these results are doubtful; see the notes after them.", "values": {"formation_energy_eV_per_atom": -0.052, "energy_above_hull_meV_per_atom": 5, "cohesive_energy_eV_per_atom": 2.76, "band_gap_eV": 0.0, "states_at_fermi_level_per_eV_per_atom": 0.27, "unenhanced_sommerfeld_coefficient_mJ_per_K2_per_mol_of_atoms": 0.63, "density_g_per_cm3": 9.67, "volume_Å3_per_atom": 18.93, "magnetic_order": "none", "dimensions_of_bonding": 3, "is_polar": false, "nearest_neighbours_Å": {"Ag–Ag": 2.92, "Ag–In": 2.95}, "neighbours": {"Ag": "7 Ag at 2.92 to 3.06 Å and 5 In at 2.95 to 3.10 Å [anticuboctahedron]", "In": "10 Ag at 2.95 to 3.10 Å and 2 In at 3.11 Å [anticuboctahedron]"}, "lowest_mixture_of_other_formulas": [{"formula": "Ag3In", "space_group": "Pmmn", "share_of_atoms": 0.8, "formation_energy_eV_per_atom": -0.054, "structure_is_by_analogy": true}, {"formula": "AgIn2", "space_group": "Fm-3m", "share_of_atoms": 0.2, "formation_energy_eV_per_atom": -0.066, "structure_is_by_analogy": true}], "energy_above_that_mixture_meV_per_atom": 5}, "structure": {"cell": {"a": 8.97, "b": 5.239, "c": 4.833}, "sites": [["Ag", "8g", 0.1704, 0.1721, 0.25], ["In", "4c", 0, 0.6861, 0.25]], "relaxed_in": "r²SCAN", "before_relaxation": {"source": "a calculated one from the Alexandria database", "space_group": "Cmcm", "cell": {"a": 9.092, "b": 5.285, "c": 4.905}, "sites": [["Ag", "8g", 0.1715, 0.175, 0.25], ["In", "4c", 0, 0.6939, 0.25]]}}, "notes_on_the_results": {"notes": ["The AgIn₂ in the mixture lies 19 meV per atom below a measured form, which is in space group I4/mcm (COD 1509415).", "Learned potentials relaxed some other structures of this formula and put them higher, and DFT didn't calculate them, so one may still be lower. The nearest is in space group P-62m, and is estimated to lie about 25 meV per atom higher.", "The relaxed crystal is itself among the listed phases, one built by analogy with a form of Ag₂Al.", "No lower state came from starting with parallel spins."]}, "run_times": {"relaxation_and_ground_state": ["The learned potential PET-MAD, first guess at the structure, which DFT may not use (6 atoms): 9 s on 4 vCPUs (AMD EPYC).", "r²SCAN single point, 5 runs (6 atoms): from 7 s (300 k-points, light settings) to 18 s (300 k-points, spin-polarised, light settings) on 4 vCPUs (AMD EPYC), summing to 60 s.", "r²SCAN relaxation (6 atoms, 360 k-points, 5 steps): 16 s on 4 vCPUs (AMD EPYC).", "r²SCAN relaxation (6 atoms, 800 k-points, 5 steps): 11 s on 16 vCPUs (AMD EPYC).", "r²SCAN single point with band energies (6 atoms, 384 k-points, bands at 324 k-points): 9 s on 16 vCPUs (AMD EPYC).", "Together these used 11 vCPU-minutes."]}}